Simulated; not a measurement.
{"defect": "a vacancy of O", "place": "0.3 Å into the Si₀.₅Ge₀.₅ from interface 1, strained Si₀.₅Ge₀.₅(001) under SiO₂", "stack": "SiO₂ on strained Si₀.₅Ge₀.₅(001)", "series": ["the vacancy at site 208 in a stack of SiO₂ on Si(001) (model 3), and in stacks of the same bonding, by the channel's share of Ge", "the O vacancy in a stack of SiO₂ on strained Si₀.₅Ge₀.₅(001), by its depth at interface 1, strained Si₀.₅Ge₀.₅(001) under SiO₂"], "model": "The clean cell has 208 atoms and is 10.9 × 10.9 Å in the plane. It repeats 18 Å of Si₀.₅Ge₀.₅ and 12 Å of amorphous SiO₂, with no vacuum. In the plane the Si₀.₅Ge₀.₅ has r²SCAN's lattice constant of Si (a = 5.444 Å). The alloy is ordered, but its atoms that bond to the film's anions are all Si, and so are those that bear H. Its band edges are those of a 16-atom cell, which in r²SCAN lay within 0.06 eV (about 10% of the gap) of the mean of six random 64-atom ones. The film is one small, fully bonded network of about 2.2 g/cm³, which stands in for the glass. The channel's atoms with one, two and three bonds to O number 2, 5 and 2 at interface 1, and 2, 5 and 0 at interface 2. The cell has the bonds of a model of SiO₂ on Si(001). That is one of 48 networks that were annealed by switching bonds under a model of springs, with six H atoms on chosen sorts of site. The learned potential PET-MAD relaxed the lowest, and r²SCAN chose among eight for a low energy, a clean gap, a small field in the channel and a usual density. The cell was aged until 47 anneals and pushes with PET-MAD proposed nothing that r²SCAN put 0.01 eV lower. r²SCAN then relaxed its atoms and its period. A real interface has many local structures, and this is only one. The disorder of so small a cell leaves a built-in field of about 0.5 V/nm in the film, in HSE06, which shifts its levels with depth.", "method": "Plane-wave PAW DFT in our DFT code, with waves that fade out about a cutoff of 510 eV and end at 561, the one k-point (¼, ¼, ¼) and 0.01 eV of Gaussian smearing. The meta-GGA r²SCAN and the screened hybrid HSE06 each relaxed all the atoms, at a fixed lattice. The learned potential PET-MAD, which knows no charge, relaxed 46 starts near this site and proposed 14 forms. Rough neutral single points, and then the relaxed states' orbitals, suggested which charges could be stable with the Fermi level between about -1.6 and 2.5 eV on HSE06's scale below. No charge past ±4 was tried, nor past ±2 in a cell that differs from the clean one only by an O atom or an added H. r²SCAN relaxed the likeliest forms, and some that were built by rule, with the charge +2, +1 or 0. In each charge that it held, it also relaxed any new form among the lowest two that another learned potential found from those forms and 32 or more distortions. That search had two rounds, whose starts and forms are counted together, repeats included. The second had more and other distortions, and handed up to twice as many forms to r²SCAN. HSE06 relaxed the lowest of them and further starts, with the charge 0. Each charge's lowest state was then solved again, in every functional, with a free spin and a search for lower electronic states. A charge counts only if it stays at the defect. Its periodic images are removed by this study's own solution of Komsa and Pasquarello's model, with a Gaussian charge and a fitted dipole between layers of calculated permittivity, lined up at the far atoms. As a check, HSE06 relaxed each state again in a cell of twice the area, without that search. A layer's band edges are calculated apart, in the same functional on a k-mesh, and lined up by the potential at its inner atoms. They are the bulk material's, and lack a thin layer's confinement, though a monolayer's are those of the lone sheet. A crystal's have r²SCAN's shift from spin–orbit coupling, which nothing else has, and a glass's lie in the tails of its bands. No energy has vibrations or temperature.", "known_errors": "Against 10 measured levels of dangling bonds at Si and SiC under SiO₂, HSE06 was 0.58 eV off on average (28% of the gap). That failed our check, as it did no better between like cases than predicting no change. On Si its +1/0 levels were on average 0.31 eV too low (28%), and its 0/−1 levels 0.13 eV too high (12%). On SiC those of a C adatom over a second-layer C, which may not be the measured centre, were 2.01 eV too high (62%). Against 46 measured levels of main-group defects in bulk crystals, placed in the middle of such stacks' channels, HSE06 gave a value for 43, and was 0.13 eV off on average (7% of the gap). That missed our marks, but beat predicting no change between like cases. Against 24 measured levels of transition metals placed likewise, HSE06 was 0.18 eV off on average (13% of the gap). That passed our check. Against 9 measured levels in insulators, which are less surely assigned, HSE06 gave a value for 7, and was 0.54 eV off on average (8% of the insulator's calculated gap), mostly too low. That missed our marks, but beat predicting no change between like cases. Against 36 measured valence offsets at insulators, HSE06 was 0.73 eV off on average (36% of their size), mostly too low. That missed our marks, but beat predicting no change between like cases. HSE06's isotropic hyperfine couplings were a median of 22% from 9 measured ones. That missed our marks, but beat predicting no change between like cases. This stack's HSE06 barrier for electrons from Si₀.₅Ge₀.₅ into amorphous SiO₂, as a mean over its interfaces, is 0.70 eV (23%) under one laboratory's measurement. A 4×4 k-mesh moved r²SCAN's formation energies of seven defects by up to 0.03 eV (about 1%) in a stack on Si that is 12 Å wide, and a Si vacancy's by 0.18 eV (about 5%) in one of 11 Å. The search for forms had one round unless the method says two, and it can miss a lower one, above all in a glass. After one round, a harder search put some charge over 0.1 eV lower in r²SCAN in 18 of 70 random defects, by 0.55 eV on average (19% of those formation energies) and up to 1.3. After two, a third round did so in 8 of 50 others, by 0.47 eV on average (23% of those formation energies) and up to 1.0. A state with fewer than two unpaired electrons had our DFT code's light search for lower electronic states, and its standard one lowered none of 180 such states. In 139 defects, VASP's r²SCAN levels on the same structures differed by 0.02 eV on average (0.8% of the first layer's HSE06 gap).", "notes": ["Other charges were tried only in r²SCAN, which gave none that HSE06 took up. This cell can't show a shallow level."], "conventions": "Edges, levels and orbitals count from each functional's own valence edge of Si₀.₅Ge₀.₅, where that layer comes nearest to the defect. A formation energy has the Fermi level there, and exchanges atoms with O₂ molecules. Atoms keep their numbers in the clean stack. The near atoms' places count from the defect's centre, with z across the layers. Each is at its periodic image nearest that, so a bond may cross the cell's edge. An IAO charge is an atom's charge in our DFT code's intrinsic atomic orbitals.", "the_site_in_the_clean_stack_in_HSE06": {"atoms": [{"atom": "O208", "bonds_angstrom": ["Si 1.639", "Si 1.649"], "bond_angles_degrees": [142.1], "iao_charge": -0.88}], "distances_between_its_neighbours_angstrom": [3.11]}, "band_edges_eV": {"HSE06": {"Si₀.₅Ge₀.₅": {"valence": 0.0, "conduction": 0.74}, "amorphous SiO₂": {"valence": -3.99, "conduction": 3.48}}, "HISS": {"Si₀.₅Ge₀.₅": {"valence": 0.0, "conduction": 0.98}, "amorphous SiO₂": {"valence": -4.53, "conduction": 4.01}}, "TASK": {"Si₀.₅Ge₀.₅": {"valence": 0.0, "conduction": 0.72}, "amorphous SiO₂": {"valence": -3.81, "conduction": 4.69}}, "r²SCAN": {"Si₀.₅Ge₀.₅": {"valence": 0.0, "conduction": 0.42}, "amorphous SiO₂": {"valence": -3.38, "conduction": 2.99}}, "G₀W₀ from HSE06, in the bulk crystal, on HSE06's scale, with no like correction to the defect's levels": {"known_error": "G₀W₀'s edges aren't shown to be better than the hybrids'. It has no vertex terms or vibrations, its gap of Si is 1.41 eV, or 26% over the 1.12 measured at room temperature, and a start from r²SCAN made seven crystals' gaps 6 to 15% narrower.", "Si₀.₅Ge₀.₅": {"valence": -0.55, "conduction": 0.43}}}, "lowest held charges as the Fermi level rises through the gap of Si₀.₅Ge₀.₅": {"HSE06": ["0"], "HISS": ["0"], "TASK": ["0"], "r²SCAN": ["0"]}, "charge_states": [{"charge": "0", "formation_energy_eV": {"HSE06": 5.01, "HISS": 5.42, "r²SCAN": 5.18}, "in_HSE06": {"net_spin_moment_mu_B": 0, "atoms": [{"atom": "Si99", "bonds_angstrom": {"O190": 1.657, "Si92": 2.361, "Ge91": 2.398, "Si98": 2.613}, "bond_angles_degrees": [99.5, 102.9, 105.4, 107.1, 111.6, 127.8], "iao_charge": 0.58, "iao_charge_in_the_clean_stack": 1.11}, {"atom": "Si98", "bonds_angstrom": {"O203": 1.658, "Ge95": 2.321, "Si90": 2.322, "Si99": 2.613}, "bond_angles_degrees": [96.2, 102.0, 108.2, 109.8, 111.8, 128.6], "iao_charge": 0.58, "iao_charge_in_the_clean_stack": 1.08}], "distances_across_the_defect_angstrom": {"Si99–Si98": 2.61}, "new_bonds_angstrom": {"Si98–Si99": 2.61}, "largest_move_of_a_host_atom_angstrom": {"within 5 Å": 0.28, "beyond": 0.21}, "included_correction_for_periodic_images_eV": 0.0, "near_atoms_angstrom": {"Si98": [0.97, -0.83, -0.53], "Si99": [-1.09, 0.78, -0.5], "O203": [1.79, -1.48, 0.76], "O190": [-1.87, 1.41, 0.82], "Si90": [-0.08, -2.56, -1.67], "O108": [-0.79, -2.95, -0.2], "Si92": [-0.27, 2.48, -1.92], "Ge95": [2.69, 0.11, -1.77], "O200": [1.67, 1.9, 2.11], "Ge91": [-2.8, -0.24, -1.83], "Ge84": [1.19, 1.24, -3.32], "Si105": [2.27, 2.93, 0.98], "Si81": [-1.5, -1.56, -3.29], "Si123": [3.12, -2.14, 1.41], "Si131": [-3.25, 1.97, 1.47], "Si100": [0.9, 3.96, -0.56], "Ge103": [3.87, 1.57, -0.15]}}, "change of HSE06's formation energy in a cell of twice the area, eV": 0.0, "higher_forms_without_the_electronic_search": {"r²SCAN": [{"eV_higher": 0.93, "net_spin_moment_mu_B": 0, "new_bonds_angstrom": {"Ge82–Si98": 2.58, "Si90–Si99": 2.38}, "broken_bonds_angstrom": {"Ge82–Si90": 3.81}}]}}], "to_add_to_HSE06's_formation_energies_eV": {"with O from amorphous SiO₂ that is in equilibrium with the element Si": -4.29}, "charges_tried_and_not_held": {"r²SCAN": {"+2": "a hole lay in the stack's own filled states, wholly or in part", "+1": "a hole lay in the stack's own filled states, wholly or in part"}}, "agreement_of_the_functionals": {"formation_energies_of_one_sign": "1 of 1"}, "run_times": ["r²SCAN relaxation in our DFT code, 12 runs (207 to 208 atoms): 57 to 494 s each on 16 vCPUs (AMD EPYC, Intel Xeon).", "search of the defect's forms with the learned potential PET-MAD, 2 runs (207 atoms): 253 to 295 s each on 16 vCPUs (AMD EPYC).", "r²SCAN single point with a search for lower states in our DFT code, 2 runs (207 to 208 atoms): 113 to 159 s each on 16 vCPUs (AMD EPYC).", "r²SCAN rough single points on the proposed forms in our DFT code, 2 runs (207 atoms): 72 to 279 s each on 16 vCPUs (AMD EPYC, Intel Xeon).", "relaxations with a learned potential, and not DFT, 2 runs (207 atoms): 5 s each on one shared H100.", "HSE06 relaxation in our DFT code (208 atoms): 292 s on 16 vCPUs (AMD EPYC).", "HSE06 single point with a search for lower states in our DFT code, 2 runs (207 to 208 atoms): 31 to 32 s each on one H200.", "HSE06 relaxation in our DFT code, 3 runs (207 to 416 atoms): 20 to 37 s each on one H200.", "HISS single point with a search for lower states in our DFT code (207 atoms): 59 s on one H200.", "HISS single point with a search for lower states in our DFT code (208 atoms): 64 s on one H100.", "TASK single point with a search for lower states in our DFT code, 2 runs (207 to 208 atoms): 99 to 202 s each on 16 vCPUs (AMD EPYC)."]}